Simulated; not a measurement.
{"formula": "BiScIrO6", "space_group": "P-31c", "property": "Mössbauer parameters", "of": {"nucleus": "193Ir"}, "method": {"name": "r²SCAN", "program": "dft", "known_error": "These runs use the DFT code's usual PAW data, as the ground state did."}, "notes": ["The hyperfine field rests on the calculated magnetic order, leaves out its orbital and dipolar parts, which can be as large, and isn't given as a value. It has hardly been tested at this nucleus, and may be several times off.", "Spin–orbit coupling is left out, which can move the gradients at and beside Bi and Ir. In our tests it moved some heavy elements' by next to nothing, and Bi's in Bi₂Se₃ by over half.", "The gradients are those of the magnetic state, whose order, uneven filling of the orbitals or slight distortion can give a site a gradient or an asymmetry that the structure's symmetry forbids.", "The gradient at Ir depends on how its open d shell is filled, which spin–orbit coupling, left out here, can change. In our tests on four salts of Fe with nearly degenerate d orbitals, the splittings were mostly 1.6 to 3 times too large.", "The remaining notes are on the crystal's structure and ground state.", "The magnetic orders were compared without spin–orbit coupling, which is strong on Ir, and can change which is lowest.", "r²SCAN can choose the wrong magnetic order, or give one to a crystal that really has none."], "caution": "The crystal's structure or ground state is in some doubt; see the notes after the results.", "structure": {"cell": {"a": 5.291, "c": 9.725}, "sites": [["Bi", "2b", 0, 0, 0], ["Sc", "2c", "1/3", "2/3", 0.25], ["Ir", "2d", "2/3", "1/3", 0.25], ["O", "12i", 0.0223, 0.3736, 0.6384]], "relaxed_in": "r²SCAN", "starting_structure": "a calculated one from the Alexandria database"}, "values": {"sites": {"Ir": {"isomer_shift_mm_per_s": 0.63, "quadrupole_splitting_mm_per_s": 0.48, "Vzz_1e21_V_per_m2": 3.05, "asymmetry": 0.33, "Vzz_axis": "along c", "contact_hyperfine_field_T": null}}}, "ground_state": {"method": "r²SCAN", "program": "dft", "energy_above_hull_meV_per_atom": 39, "magnetic_order": "antiferromagnetic"}, "notes_on_the_results": {"notes": ["The parameters are for atoms at rest. Velocities are for the γ ray of 73 keV. The splitting has the sign of eQVzz, for the ground level's tabulated quadrupole moment Q of +751 mb (Stone, IAEA, INDC(NDS)-0833, 2021).", "At Ir the calculation gives a contact hyperfine field of size 78.8 T.", "By Löwdin's projections in the DFT code, Ir's d orbitals hold 6.58 electrons, and dxy + dx²−y² − (dxz + dyz)/2 − dz² is +0.02, with z along the axis of Vzz. These counts move charge from anions to cations, so they compare only between sites with like neighbours, and to about 0.03 electron. A positive imbalance makes Vzz more positive, but uneven p orbitals, which aren't counted, often outweigh it.", "The isomer shift is against Ir metal, from the density at the nucleus by a straight line that is fitted to the measured shifts of 7 sites. So few sites make the known error itself unsure, and five of them are complex ions, which we calculated in salts of our own choice.", "The remaining notes are on the crystal's structure and ground state.", "Without a U, the gap in r²SCAN of a compound with moments on an open d shell can be several times too narrow."]}, "run_times": {"this_property": ["r²SCAN single point with electric field gradients (36 atoms, 224 k-points, spin-polarised): 89 s on 16 vCPUs (Intel Xeon).", "r²SCAN single point with electric field gradients on a coarser k-mesh as a check (36 atoms, 108 k-points, spin-polarised): 1.7 min on 16 vCPUs (Intel Xeon).", "r²SCAN single point (36 atoms, 180 k-points, spin-polarised): 1.9 min on 16 vCPUs (AMD EPYC).", "Together these used 82 vCPU-minutes."]}}